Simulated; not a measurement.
{"formula": "BiSbF8", "space_group": "P2_1/m", "property": "lattice thermal conductivity", "of": {"temperature_K": 300}, "method": {"name": "the phonons' Boltzmann equation with three-phonon, four-phonon and isotope scattering, and wave-like tunnelling between branches, on forces from r²SCAN+rVV10", "program": "The DFT code, phono3py 4.13 and FourPhonon 1.3, with our own scripts for the force constants", "known_error": "In our tests near 300 K, some in PBEsol, crystals that were too anharmonic for this method or had imaginary modes came out at 0.3 to 4 times the measured value."}, "notes": ["The crystal is taken as perfectly ordered, and any mixing of its elements on one kind of site, as in a solid solution, would usually lower the conductivity, and greatly if their masses differ widely.", "An element's sites are numbered in the order in which the structure lists them.", "Wavevectors q are in the reciprocal axes of the conventional cell.", "The vibrations are calculated without spin–orbit coupling, which can shift them with such heavy atoms.", "The remaining notes are on the crystal's structure and ground state.", "Without spin–orbit coupling, the gap in r²SCAN+rVV10 of a compound of Pb, Bi or Po can be far wider than the real one, as it is in PbTe and Bi₂Te₃.", "With spin–orbit coupling a gap in r²SCAN+rVV10 is usually too narrow, so it needn't be nearer the real one than the gap without."], "caution": "Some of these results are doubtful; see the notes after them.", "values": {"conductivity_W_per_m_K": null}, "structure": {"cell": {"a": 6.265, "b": 6.631, "c": 7.128, "beta": 105.08}, "sites": [["Bi", "2e", 0.0764, 0.25, 0.4198], ["Sb", "2e", 0.6901, 0.25, 0.8118], ["F", "2e", 0.446, 0.25, 0.9137], ["F", "2e", 0.506, 0.25, 0.5545], ["F", "2e", 0.8831, 0.25, 0.068], ["F", "2e", 0.9546, 0.25, 0.7208], ["F", "4f", 0.1954, 0.5309, 0.6088], ["F", "4f", 0.2868, 0.0341, 0.1986]], "relaxed_in": "r²SCAN+rVV10", "starting_structure": "a guess, made by putting other elements into another crystal's structure, and relaxing or resizing it with learned potentials"}, "ground_state": {"method": "r²SCAN+rVV10", "program": "dft", "energy_above_hull_meV_per_atom": 0, "magnetic_order": "none"}, "notes_on_the_results": {"notes": ["The conductivity isn't settled, since at 300 K the calculated widths of its phonons are on average 8.1% of their frequencies, and we trust this perturbation theory only up to 8%. Without four-phonon scattering, whose calculated rates are unsure once they are so high, the mean width would be 4.6%. The fitted force constants give no imaginary phonon.", "Much of the heat would pass by tunnelling between modes, which this method overestimates in a crystal of weakly bound layers, chains or molecules. The solution itself came to 0.76 W/(m K), as a mean over directions. That and the figures below may be far off, and count as no values. In our tests, crystals that were too anharmonic mostly came out at 0.4 to 0.9 times their measured conductivities, but CuI at 4 times. The force constants were fitted to the forces in 70 randomly displaced supercells, with Born charges found by perturbation theory with r²SCAN.", "By direction, the solution came to 0.58 W/(m K) along a, 1.02 along b and 0.67 along c, and its principal values are 0.57, 0.71 and 1.02. The lowest lies 18° from a. The lowest isn't settled, since much of it is tunnelling between modes, which this method overestimates across weakly bound layers or chains.", "The heat capacity is 2.42 MJ/(m³ K). In displacements as large as classical thermal motion's, the cubic forces are 17% of the harmonic ones. The strongest bonds set that figure, which says little of a loosely held atom. Over all the modes, most of which carry little heat, the phonons' widths are on average 8.1% of their frequencies, and would be 4.6% without four-phonon scattering. Four-phonon collisions make 29% of the scattering of those that carry the heat.", "Half of the heat is carried by phonons below 43 cm⁻¹, and nine tenths below 351, in a spectrum that reaches 707 and whose widest gap runs from 424 to 524. Half is carried by free paths of over 1.8 nm, in modes that hold 2.4% of the heat capacity. Half is carried by phonons that are faster than 1.5 km/s, and half by those that live longer than 1.4 ps. These medians follow whichever modes still carry the heat, so more scattering can raise them.", "By frequency, in steps of 100 cm⁻¹ from zero, the shares of the heat are 70, 9, 8, 6, 1 and 3%, with 4% above 600. By branch, counted from the lowest at each wavevector, the first 6 carry 16, 19, 18, 7, 3 and 2%, and the other 54 together 36%.", "These are the 8 modes with the largest shares of the heat on this mesh of 343 wavevectors, each with its number of equivalent wavevectors, its frequency, speed and lifetime, and their joint share: branch 3 at q = (0, 0, 1/7), ×2, 24 cm⁻¹, 3.4 km/s, 8.8 ps, 3.3%; branch 3 at q = (1/7, 0, 0), ×2, 24 cm⁻¹, 3.1 km/s, 7.8 ps, 2.8%; branch 3 at q = (1/7, 0, −1/7), ×2, 27 cm⁻¹, 2.9 km/s, 8.9 ps, 2.7%; branch 2 at q = (1/7, 0, 0), ×2, 14 cm⁻¹, 1.8 km/s, 15 ps, 1.8%; branch 1 at q = (0, 1/7, 0), ×2, 11 cm⁻¹, 1.6 km/s, 19 ps, 1.6%; branch 3 at q = (1/7, 1/7, 0), ×4, 32 cm⁻¹, 2.6 km/s, 3.3 ps, 1.4%; branch 2 at q = (0, 1/7, 1/7), ×4, 18 cm⁻¹, 1.8 km/s, 7.1 ps, 1.4%; branch 1 at q = (0, 0, 1/7), ×2, 11 cm⁻¹, 1.5 km/s, 19 ps, 1.4%. The modes nearest Γ also stand for the longer waves that the mesh misses, so their shares, and those of the lowest frequencies, depend on the mesh. The four-phonon rates are sampled at random, so the lifetime and share of a mode that is scattered mostly that way can be far off.", "It would be 33% higher without four-phonon scattering, the same with one isotope of each element, and 1% lower by relaxation times, which treat every collision as resisting the flow. Tunnelling between modes gives 42% of it, or 0.32 W/(m K), which is left out of the shares of the heat above. Our own correction for the longest sound waves, which phono3py's mesh samples poorly, gives 7% of the conductivity. In grains of 100 nm, whose walls scatter every phonon, it is 0.73 W/(m K), or 96% as much. That includes 0.32 W/(m K) of tunnelling, which was calculated again with the walls' scattering added to the modes' widths. Of the heat in those grains, tunnelling aside, half is carried below 46 cm⁻¹ and nine tenths below 361, and the lowest three branches carry 50%. Tunnelling isn't calculated again for the mean values without four-phonon scattering and with one isotope of each element, but is held at 0.32 W/(m K).", "By the fitted force constants, the lowest optical mode at Γ is 44 cm⁻¹, with 92% of its kinetic energy on F (40% on F6 and 37% on F3); and the lowest mode of the waves that double the cell, at q = (1/2, 0, 0), is 19 cm⁻¹, with 90% of its kinetic energy on F (27% on F6 and 20% on F5). Under 40 cm⁻¹ the fit can be off by tens of cm⁻¹, and can hide a weak instability. A mode can be low because its atoms are heavy, so these shares needn't show which atom is held most loosely.", "At 300 K its phonons are strongly damped. Heat then also shifts their frequencies, which is left out, and can change the value by a third or more.", "Its harmonic spectrum, by frozen waves, leaves it unsettled whether any mode is imaginary. The lowest came out at 6i cm⁻¹ at q = (1/2, 0, 0).", "The remaining notes are on the crystal's structure and ground state.", "The crystal's relaxation began in space group P-1 with 20 atoms in the primitive cell, and ended within 0.03 Å of the higher symmetry of space group P2_1/m.", "An estimate puts this formula's other structure higher. It rests on a stored DFT result in the DFT code's r²SCAN+D4, shifted by a fit to the scale of the DFT code's r²SCAN+rVV10. Only the shift depends on a structure that a learned potential relaxed."]}, "run_times": {"this_property": ["Drawing of randomly displaced supercells: 2 s on 4 vCPUs (AMD EPYC).", "r²SCAN+rVV10 single point, 74 runs: from 6 s (60 atoms, 4 k-points) to 28 s (100 atoms, 2×2×2 k-mesh) on 16 vCPUs (AMD EPYC), summing to 17 min.", "r²SCAN DFPT permittivity and Born charges with their ground state (20 atoms, 36 k-points, further k-points of its own for the field's response): 25 s on 16 vCPUs (AMD EPYC).", "phono3py and FourPhonon, phonon Boltzmann transport with three-phonon scattering and randomly sampled four-phonon processes, after a fit of force constants to given forces (20 atoms, 343 three-phonon q-points): 6.5 min on 16 vCPUs (AMD EPYC).", "Together these used 6.3 vCPU-hours."]}}